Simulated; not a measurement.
{"formula": "TmAg2In", "space_group": "Fm-3m", "property": "optical response and colour of a metal", "method": {"name": "r²SCAN", "program": "our DFT code", "known_error": "In our tests on 21 metals, its reflectance near 633 nm missed the measured one by 4 percentage points in the median, but by 19 to 28 in copper, TiN and AuAl₂, and in an earlier test by 38 in VN."}, "notes": ["The spectrum is that of independent particles, without local fields or spin–orbit coupling. The free electrons' damping isn't calculated, but taken as 0.1 eV. The transitions between bands are smeared by 0.1 eV, and their lifetimes, which would smooth peaks and dips, are left out.", "A reflectance is a flat surface's at normal incidence, and the colour is that of its mirror reflection in daylight. They and ε are means over polarisations. The film is free-standing and has that mean ε, and the sunlight is AM1.5G. The sphere is far smaller than the wavelength, and a value for a range is a mean over photon energy.", "r²SCAN puts the filled d bands of Ag too high, so any transitions from them begin too low, in a true metal by some tenths of an eV. The 4f electrons of Tm are held in the core, so every transition from or to them is missing.", "The lowest plasmon is taken as the first energy at which ε₁ rises through zero with an ε₂ under 2, or under 5 if that zero is sharp. The strongest peak of energy loss can lie far higher. Over 8 eV ε₁ often grazes zero, so the plasmon can be many eV wide, and another zero could have counted. Its energy hasn't been tested against measurement.", "The remaining notes are on the crystal's structure and ground state.", "Tm is calculated as trivalent, with its 4f electrons held in the core, so their moment and levels are left out. Its PAW file is pslibrary's, regenerated with an added f projector that was set by agreement with VASP."], "structure": {"cell": {"a": 6.877}, "sites": [["Tm", "4a", 0, 0, 0], ["Ag", "8c", 0.25, 0.25, 0.25], ["In", "4b", 0.5, 0.5, 0.5]], "relaxed_in": "r²SCAN", "starting_structure": "a measured one from the Crystallography Open Database"}, "values": {"unscreened_plasma_energy_of_free_electrons_eV": 5.09, "lowest_plasmon_eV": 11.99, "interband_onset_eV": null, "reflectance_percent": {"450 nm": 53, "550 nm": 63, "633 nm": 57, "650 nm": 57}, "permittivity_at_633_nm": {"ε1": -0.83, "ε2": 24}, "interband_ε2": {"0.5 eV": 18, "0.75 eV": 11, "1 eV": 18, "1.25 eV": 25, "1.5 eV": 22, "2 eV": 24, "3 eV": 11, "5 eV": 6.9}, "plasmonic_quality_−ε1/ε2_at_633_nm": 0.03, "colour_CIELAB": {"L*": 82, "a*": -3, "b*": 7, "C*": 8}, "sunlight_absorbed_by_an_opaque_piece_percent": 42, "daylight_through_a_10_nm_film_percent": 23, "absorption_of_a_small_sphere_in_water_um2_per_um3": {"400 to 700 nm": 18, "700 to 1350 nm": 5.9}, "mean_interband_ε2_from_800_to_2500_nm": 19}, "ground_state": {"method": "r²SCAN", "program": "our DFT code", "energy_above_hull_meV_per_atom": 0, "magnetic_order_without_4f_moments": "none"}, "notes_on_the_results": {"notes": ["The mean ε₁ first rises through zero at 0.96 eV, but with an ε₂ of 19 that is too damped to count as a plasmon. The lowest zero that is sharp, or has little loss, is the plasmon at 11.99 eV.", "Up to 8 eV, the mean ε₂ of the transitions between bands has local peaks of 25 at 1.2 eV and 12 at 3.8 eV. It is already over 1 at 0.3 eV, the lowest energy that is looked at, so no onset is given. A clear window, in which it stays under 1 just above the plasmon, is looked for only where the plasmon lies under 5 eV.", "Between 0.5 and 5 eV, a small sphere of it in water absorbs with its most prominent peak at 4.08 eV, where its cross-section for each volume is 55 μm² per μm³ and ε is −1.9 + 7.6i. By 5 eV that cross-section has risen further, to 78. The sphere's plasmon needs ε₁ near −3.5 and a small ε₂."]}, "run_times": {"this_property": ["Our DFT code, r²SCAN single point with independent-particle optics (4 atoms, 9×9×9 k-mesh, 29 empty bands): 68 s on 4 vCPUs (AMD EPYC)."]}}